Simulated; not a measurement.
{"formula": "CuSbS3", "space_group": "R-3", "property": "point defect", "of": {"defect": "Tb on Cu's site"}, "method": {"name": "r²SCAN+rVV10 supercell at one k-point, searched from several starting structures in PBEsol, corrected for its size, and set against HSE06's band edges, with the 4f electrons of Tb held in the core, as many as Tb³⁺ has", "program": "VASP 6.6.1, with our DFT code for the band edges and the permittivity, and pydefect 0.10.1 for the correction", "known_error": "This sort of defect wasn't checked systematically, but donors' levels deeper than 0.1 eV were 0.4 eV from measured ones on average, and anion vacancies' 0.6 eV; any level at which the 4f shell of Tb gains or loses an electron is missing, and so is any charge that needs one; formation energies were 0.5 eV off for Schottky and Frenkel pairs, nearly all in halides, and a like calculation of neutral oxygen vacancies was 0.8 eV off."}, "notes": ["Charges from +2 to 0 were calculated, in a supercell of 60 atoms whose images lie 11.3 Å apart. There, at one mean-value k-point, away from Γ, VASP relaxed eleven defect structures with PBEsol, and then, with r²SCAN+rVV10, the best at each charge that the defect held. A relaxation stops, often at its first step in the second functional, once it is predicted to gain under 4 meV more in the first or 8 meV in the second, and that gain is counted. One that runs out of steps may have up to 50 meV left. The size correction (after Kumagai and Oba) uses a static permittivity of 7.3 to 18.4 by axis, from our DFT code's perturbation theory with r²SCAN. That functional gives this crystal a direct gap of only 0.34 eV, so the permittivity is a rough one, from a coarse k-mesh that avoids the points of high symmetry.", "Only the nearest neighbours are listed, so longer bonds may be left out.", "The remaining notes are on the crystal's structure and ground state.", "r²SCAN+rVV10 puts Cu's and Ag's filled d levels too high, so such a compound's gap is typically 0.6 to 1.1 eV too narrow, and can close."], "caution": "Some of these results are doubtful; see the notes after them.", "values": {"host_band_gap_eV": 0.87, "stable_charges": [2, 1, 0], "further_charges_may_be_stable": true, "transition_levels": [{"charges": "+2/+1", "above_valence_band_eV": 0.83, "below_conduction_band_eV": 0.04, "kind": "shallow donor"}, {"charges": "+1/0", "above_valence_band_eV": 0.86, "below_conduction_band_eV": 0.01, "kind": "shallow donor"}], "formation_energy_with_fermi_level_at_valence_band_top_eV": {"+2": -0.27, "+1": 0.56, "0": 1.42}, "formation_energy_with_fermi_level_in_mid_gap_eV": 0.6, "growth_for_these_energies": {"favours_the_defect": "most", "chemical_potentials_from_elements_at_0_K_eV": {"Tb": -6.14, "Cu": -0.59}, "in_equilibrium_with": ["the phases into which the crystal would decompose, in its place", "solid CuS₂ from the Materials Project", "solid TbS₂ from the Materials Project"]}}, "structure": {"cell": {"a": 6.282, "c": 18.16}, "sites": [["Cu", "6c", 0, 0, 0.0752], ["Sb", "6c", 0, 0, 0.3345], ["S", "18f", 0.0033, 0.3522, 0.9168]], "relaxed_in": "r²SCAN+rVV10", "starting_structure": "a calculated one from the Alexandria database"}, "ground_state": {"method": "r²SCAN+rVV10", "program": "our DFT code", "energy_above_hull_meV_per_atom": 38, "magnetic_order": "none"}, "notes_on_the_results": {"notes": ["Aligned by the mean electrostatic potential, HSE06's valence-band top lies 0.46 eV below r²SCAN+rVV10's, and its conduction-band bottom 0.11 eV above r²SCAN+rVV10's, whose gap is 0.30 eV with the supercell's settings. These values leave out spin–orbit coupling, which narrows the ground state's gap by 0.02 eV. Unless it is said below, a deep level stays put while those edges move, so its depth changes by that edge's shift.", "The level (+2/+1) is shallow: no deeper state of its electron was found by a search that began in PBEsol, and a hydrogen-like model with a calculated band mass of 0.13 free-electron masses binds it by roughly 0.039 eV. The level (+1/0) is shallow: no deeper state of its electron was found by a search that began in PBEsol, and a hydrogen-like model with a calculated band mass of 0.13 free-electron masses binds it by under 0.01 eV.", "At a charge of +2, it has 6 S at 2.65 to 2.83 Å, where Cu had 3 S at 2.21 Å, and lies 1.3 Å off the site.", "These energies put the crystal 38 meV per atom above its competing phases of other formulas, so it is taken as level with them, which narrows the chemical potentials' range or fixes them.", "The 4f electrons of Tb are held in the core, so any band edge, level or trapping that they would bring is left out. No run was made at a negative charge, since the search stops where PBEsol shows no level of the defect's own for more electrons, so such a state isn't ruled out.", "With the Fermi level less than 0.14 eV above the valence-band top its energy is below zero, so it would form until it had pushed the Fermi level back. The supercell's shape and volume were held, and the strain around this Tb reaches its images, so the formation energies may be too high or too low."]}, "run_times": {"this_property": ["Our DFT code, r²SCAN single point, 2 runs (10 atoms): 8 s (4×4×4 k-mesh) and 12 s (200 k-points) on 4 vCPUs (AMD EPYC).", "Our DFT code, r²SCAN single point with band energies (10 atoms, 100 k-points, bands at 112 k-points): 9 s on 16 vCPUs (AMD EPYC).", "Our DFT code, r²SCAN single point with band energies (10 atoms, 100 k-points, bands at 13 k-points): 15 s on 4 vCPUs (AMD EPYC).", "Our DFT code, HSE06 single point with band energies (10 atoms, 81 k-points, bands at 2 k-points): 77 s on 16 vCPUs (AMD EPYC).", "Our DFT code, HSE06 single point (10 atoms, 81 k-points): 57 s on 16 vCPUs (AMD EPYC).", "Our DFT code, r²SCAN single point with band energies (10 atoms, 98 k-points, bands at 4 k-points): 6 s on 4 vCPUs (AMD EPYC).", "Our DFT code, r²SCAN DFPT permittivity and Born charges with their ground state (10 atoms, 50 k-points): 2.4 min on 16 vCPUs (AMD EPYC).", "Our DFT code, r²SCAN DFPT Γ-point phonons with their ground state (10 atoms, 50 k-points): 8.3 min on 16 vCPUs (AMD EPYC).", "pydefect, finite-size charge corrections, 7 runs: 2 to 3 s each on 4 vCPUs (AMD EPYC), summing to 15 s.", "Its runs, timed or not, include those on the perfect crystal, and any on an element, but not those behind its hull of competing phases."]}}